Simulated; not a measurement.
{"formula": "K2Mo2O7", "space_group": "P-1", "property": "the electronic and static permittivities, Born charges and optical vibrations at Γ", "method": {"name": "the dielectric response, starting from the crystal as relaxed in LDA", "program": "our DFT code", "run_in": "LDA", "as_run": ["Our DFT code calculated the response to a field and the vibrations at Γ by perturbation theory in LDA, for the relaxed crystal. The k-mesh may be coarse for the vibrations. It wasn't refined further, since a small error in their forces would change the static permittivity by under 4%."], "by_quantity": ["birefringence: LDA, of the electrons alone, at long wavelengths; in size", "refractive index: LDA, of the electrons alone, at long wavelengths"], "in_general": "Perturbation theory gives the electronic permittivity and, except in most magnets, the Born charges. Where it can't take the ground state's functional, another stands in. Harmonic vibrations give the ions' part. Against measurements, r²SCAN's electronic permittivity was typically 5% off (HSE06's 2%), at worst 31% high or 66% low, and the top frequency 3%. Across 120 crystals, r²SCAN's static permittivity was typically 4% off below 20, and 21% above. Our DFT code gives the electrons' response and force constants. A repeat uses VASP. Our own scripts take slopes where runs give only forces or Berry phases, impose symmetry and sum rules, find the modes, and apply Gonze and Lee's formulas."}, "notes": ["Our DFT code calculated the response to a field and the vibrations at Γ by perturbation theory in LDA, for the relaxed crystal. The k-mesh may be coarse for the vibrations. It wasn't refined further, since a small error in their forces would change the static permittivity by under 4%."], "structure": {"cell": {"a": 6.801, "b": 7.075, "c": 7.342, "alpha": 83.18, "beta": 66.51, "gamma": 84.23}, "sites": [["K", "2i", 0.1943, 0.3422, 0.3548], ["K", "2i", 0.2694, 0.8802, 0.0651], ["Mo", "2i", 0.2348, 0.4196, 0.8338], ["Mo", "2i", 0.3298, 0.8478, 0.5552], ["O", "2i", 0.0416, 0.5799, 0.1247], ["O", "2i", 0.1093, 0.9637, 0.7247], ["O", "2i", 0.2168, 0.7033, 0.4507], ["O", "2i", 0.3186, 0.2644, 0.9941], ["O", "2i", 0.3606, 0.6494, 0.7655], ["O", "2i", 0.3651, 0.3145, 0.6089], ["O", "2i", 0.4444, 0.0328, 0.3555]], "relaxed_in": "LDA", "starting_structure": "a measured one from the Crystallography Open Database"}, "values": {"electronic_permittivity": 3.65, "static_permittivity": 11.5, "refractive_index": 1.91, "birefringence": 0.271, "lowest_optical_vibration_at_Γ_in_cm⁻¹": 45, "highest_vibration_at_Γ_without_the_longitudinal_shift_in_cm⁻¹": 949, "highest_vibration_at_Γ_with_the_longitudinal_shift_in_cm⁻¹": 953}, "notes_on_the_results": {"notes": ["Electronic permittivity ε∞, with the ions held: principal values of 3.06, 3.80 and 4.08, with a mean of 3.65. Well below the gap and above the vibrations, the mean gives a refractive index of 1.910, and the birefringence is 0.271.", "Born charges in e, as means over directions, with their range over an element's sites: K +1.32 to +1.38, Mo +4.53 to +5.13, O −2.20 to −1.46.", "Static permittivity, with the ions free and the cell held: principal values of 6.61, 12.5 and 15.6, with a mean of 11.5. Of the 7.90 that the ions add to the mean, 1.12 comes from the vibration at 94 cm⁻¹ (kinetic energy 72% K and 19% O), 0.95 from that at 163 cm⁻¹ (62% O and 28% K) and 0.73 from that at 220 cm⁻¹ (57% O and 38% Mo). The lowest vibration that adds 0.1 or more is at 84 cm⁻¹ (46% O, 42% Mo and 11% K), and adds 0.36. The polar vibrations' mean frequency, weighted by what each adds and taken over inverse squares, is 137 cm⁻¹.", "Optical vibrations at Γ, without the longitudinal shift, run from 45 to 949 cm⁻¹, and number 63. The lowest one's kinetic energy is 44% O, 35% K and 21% Mo, and the highest one's 91% O. With the field that a long polar wave brings, the highest frequency in any direction is 953 cm⁻¹."]}, "run_times": {"this_calculation": ["Our DFT code, LDA DFPT Γ-point phonons, permittivity and Born charges with their ground state (22 atoms, 36 k-points, further k-points of its own for the field's response): 34 s on 16 vCPUs (AMD EPYC)."]}}